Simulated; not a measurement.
{"formula": "LiLaTiO4", "space_group": "P4/nmm", "property": "infrared spectrum", "method": {"name": "r²SCAN, from the harmonic vibrations at Γ and the Born charges", "program": "dft", "known_error": "In our tests of r²SCAN on 200 measured infrared and Raman lines of 41 crystals, half of the frequencies were within 1.6% and nine in ten within 7%, soft ones worst, but no intensity was compared with a measurement."}, "notes": ["By symmetry, the optical modes are 5A1g + 2B1g + 7Eg, seen in Raman spectra alone; 5A2u + 6Eu, seen in infrared spectra alone; and B2u, seen in neither.", "Only a few kinds of bond are examined in naming a mode's motion, so it may also stretch others.", "The lines are at their harmonic, transverse frequencies. Stability away from Γ wasn't calculated. Intensities are areas, averaged over directions and for a mole of the formula as it's written. A relative one has the largest as 100, and is null where symmetry forbids the line. Brackets give the direction of the field that is absorbed. Only the main shares of the kinetic energy are given.", "The remaining notes are on the crystal's structure and ground state.", "The gap in r²SCAN is typically 20 to 30% too narrow, by our tests."], "structure": {"origin_choice": 2, "cell": {"a": 3.746, "c": 12.233}, "sites": [["Li", "2a", 0.75, 0.25, 0], ["La", "2c", 0.25, 0.25, 0.3816], ["Ti", "2c", 0.25, 0.25, 0.7965], ["O", "2c", 0.25, 0.25, 0.5768], ["O", "2c", 0.25, 0.25, 0.9416], ["O", "4f", 0.75, 0.25, 0.2428]], "relaxed_in": "r²SCAN", "starting_structure": "a measured one from the Crystallography Open Database"}, "values": {"infrared_active_lines": 11, "strongest_line_cm-1": 299, "its_intensity_km_per_mol": 2578, "total_intensity_km_per_mol": 8607, "highest_polar_longitudinal_frequency_cm-1": 886, "lines": [{"frequency_cm-1": 76, "symmetry": "Eg", "relative_intensity": null, "raman_active": true, "kinetic_energy": "La 78%"}, {"frequency_cm-1": 126, "symmetry": "Eu (⊥ c)", "relative_intensity": 2, "raman_active": false, "kinetic_energy": "La 40%, O 29%, Ti 21%"}, {"frequency_cm-1": 140, "symmetry": "A1g", "relative_intensity": null, "raman_active": true, "kinetic_energy": "La 39%, Ti 33%, O 28%"}, {"frequency_cm-1": 158, "symmetry": "Eg", "relative_intensity": null, "raman_active": true, "kinetic_energy": "Ti 50%, O 33%, La 17%"}, {"frequency_cm-1": 168, "symmetry": "A2u (∥ c)", "relative_intensity": 1, "raman_active": false, "kinetic_energy": "Ti 37%, La 27%, O 22%"}, {"frequency_cm-1": 175, "symmetry": "Eu (⊥ c)", "relative_intensity": 49, "raman_active": false, "kinetic_energy": "O 91%"}, {"frequency_cm-1": 231, "symmetry": "Eu (⊥ c)", "relative_intensity": 2, "raman_active": false, "kinetic_energy": "O 41%, Ti 35%, Li 21%"}, {"frequency_cm-1": 231, "symmetry": "A1g", "relative_intensity": null, "raman_active": true, "kinetic_energy": "La 55%, Ti 30%, O 15%"}, {"frequency_cm-1": 236, "symmetry": "B1g", "relative_intensity": null, "raman_active": true, "kinetic_energy": "Li 72%, O 28%"}, {"frequency_cm-1": 243, "symmetry": "Eg", "relative_intensity": null, "raman_active": true, "kinetic_energy": "O 77%, Ti 21%"}, {"frequency_cm-1": 290, "symmetry": "A2u (∥ c)", "relative_intensity": 48, "raman_active": false, "kinetic_energy": "O 53%, Li 34%"}, {"frequency_cm-1": 295, "symmetry": "B2u", "relative_intensity": null, "raman_active": false, "kinetic_energy": "O 100%"}, {"frequency_cm-1": 299, "symmetry": "Eu (⊥ c)", "relative_intensity": 100, "raman_active": false, "kinetic_energy": "O 75%, Ti 20%", "motion": "stretches Ti–O"}, {"frequency_cm-1": 302, "symmetry": "Eg", "relative_intensity": null, "raman_active": true, "kinetic_energy": "O 88%"}, {"frequency_cm-1": 313, "symmetry": "B1g", "relative_intensity": null, "raman_active": true, "kinetic_energy": "O 72%, Li 28%"}, {"frequency_cm-1": 374, "symmetry": "Eg", "relative_intensity": null, "raman_active": true, "kinetic_energy": "O 90%"}, {"frequency_cm-1": 390, "symmetry": "A1g", "relative_intensity": null, "raman_active": true, "kinetic_energy": "O 96%"}, {"frequency_cm-1": 409, "symmetry": "Eu (⊥ c)", "relative_intensity": 32, "raman_active": false, "kinetic_energy": "Li 57%, O 42%"}, {"frequency_cm-1": 468, "symmetry": "A2u (∥ c)", "relative_intensity": 12, "raman_active": false, "kinetic_energy": "O 60%, Li 28%"}, {"frequency_cm-1": 469, "symmetry": "Eg", "relative_intensity": null, "raman_active": true, "kinetic_energy": "Li 97%"}, {"frequency_cm-1": 521, "symmetry": "A1g", "relative_intensity": null, "raman_active": true, "kinetic_energy": "O 88%"}, {"frequency_cm-1": 549, "symmetry": "A2u (∥ c)", "relative_intensity": 0, "raman_active": false, "kinetic_energy": "O 61%, Li 20%, Ti 19%"}, {"frequency_cm-1": 572, "symmetry": "Eu (⊥ c)", "relative_intensity": 55, "raman_active": false, "kinetic_energy": "O 98%", "motion": "stretches Ti–O"}, {"frequency_cm-1": 573, "symmetry": "Eg", "relative_intensity": null, "raman_active": true, "kinetic_energy": "O 98%", "motion": "stretches Ti–O"}, {"frequency_cm-1": 790, "symmetry": "A2u (∥ c)", "relative_intensity": 32, "raman_active": false, "kinetic_energy": "O 78%, Ti 18%", "motion": "stretches Ti–O"}, {"frequency_cm-1": 857, "symmetry": "A1g", "relative_intensity": null, "raman_active": true, "kinetic_energy": "O 73%, Ti 27%", "motion": "stretches Ti–O"}]}, "ground_state": {"method": "r²SCAN", "program": "dft", "energy_above_hull_meV_per_atom": 23, "magnetic_order": "none"}, "notes_on_the_results": {"notes": ["The Born charges, as means over directions and each element's atoms, are 1.15 for Li, 3.86 for La, 5.35 for Ti and −2.59 for O. A line's dipole needn't follow from the mean Born charges, since their principal values run from −4.81 to −1.26 for O."]}, "run_times": {"this_property": ["r²SCAN DFPT Γ-point phonons, permittivity and Born charges with their ground state (14 atoms, 100 k-points, further k-points of its own for the field's response): 23 s on 16 vCPUs (AMD EPYC)."]}}